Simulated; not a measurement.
{"formula": "MnB4", "space_group": "Pnnm", "property": "vacancy", "of": {"defect": "B vacancy", "site": ["B", "4g", 0.2345, 0.6835, 0], "charge": 0}, "method": {"name": "r²SCAN supercell, relaxed in a fixed cell", "program": "dft", "known_error": "In 25 pure metals the vacancy's energy was 0.3 eV from the measured one on average and up to 1.1 eV off; no alloy or metallic compound was checked, and of magnetic compounds only two oxides, whose O vacancies were 0.3 and 0.9 eV too high."}, "notes": ["It is in an antiferromagnetic supercell of 80 atoms that repeats every 9.2 Å.", "In the compound the chemical potential of B is at most its element's, and wherever it is lower, the vacancy costs less by as much.", "An element's sites are numbered in the order in which the structure lists them.", "The remaining notes are on the crystal's structure and ground state.", "r²SCAN can give a metal moments that are too large, or that the real one lacks, and can choose the wrong order."], "values": {"formation_energy_with_its_atom_put_in_its_element_eV": 1.36, "the_same_with_no_atom_moved_eV": 1.75, "element_as": "α-rhombohedral B (space group R-3m)", "change_of_net_moment_muB": 0.3}, "structure": {"cell": {"a": 4.594, "b": 5.336, "c": 2.938}, "sites": [["Mn", "2a", 0, 0, 0], ["B", "4g", 0.1665, 0.3691, 0], ["B", "4g", 0.2345, 0.6835, 0]], "relaxed_in": "r²SCAN", "starting_structure": "a calculated one from the Materials Project"}, "ground_state": {"method": "r²SCAN", "program": "dft", "energy_above_hull_meV_per_atom": 0, "magnetic_order": "antiferromagnetic"}, "notes_on_the_results": {"notes": ["Of the sites that DFT relaxed, the cheapest is B2.", "Relaxing moves the nearest atoms: 4 B by 0.01 Å inwards on average; 1 Mn by 0.03 Å outwards.", "A learned potential (PET-OMat) gave DFT its first guesses, and found no other low minimum by pushing the atoms around this vacancy. Also relaxed: B1, 0.58 eV higher (its largest move is B's 0.26 Å)."]}, "run_times": {"this_property": ["The learned potential PET-OMat, relaxations of a supercell with a vacancy (79 atoms, 2 defect positions): 43 s on 16 vCPUs (Intel Xeon).", "r²SCAN relaxation in a fixed cell, 2 runs (3×3×3 k-mesh, spin-polarised): 8.9 min (80 atoms, 4 steps) and 13 min (79 atoms, 6 steps) on 16 vCPUs.", "r²SCAN relaxation in a fixed cell (79 atoms, 3×3×3 k-mesh, spin-polarised, 4 steps): 12 min on 32 vCPUs (AMD EPYC).", "r²SCAN relaxation in a fixed cell, with its SCF unconverged (79 atoms, 3×3×3 k-mesh, spin-polarised): 8.3 min on 16 vCPUs (Intel Xeon).", "r²SCAN single point, 4 runs (spin-polarised): from 32 s (10 atoms, 2,048 k-points) to 26 min (79 atoms, 256 k-points) on 16 vCPUs (AMD EPYC), summing to 32 min.", "r²SCAN single point (10 atoms, 216 k-points, spin-polarised): 11 s on 4 vCPUs (AMD EPYC).", "Together these used 23 vCPU-hours.", "Its runs, timed or not, include those on the perfect crystal, but not any shared ones behind its element's energy."]}}